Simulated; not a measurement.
{"formula": "Ba5P4", "space_group": "Pnma", "property": "dielectric response", "method": {"name": "r²SCAN perturbation theory for the field, and r²SCAN+rVV10 finite displacements for the vibrations, at 0 K", "program": "dft", "known_error": "In our tests against measurements, in r²SCAN, electronic permittivities of main-group and closed-shell compounds were typically 4% too high (65 crystals), and static ones from 20 to 40 were 16% off (20, mostly measured at room temperature)."}, "notes": ["In our tests on crystals that have gaps under 1.5 eV and no Pb or Bi, the electronic permittivity was up to 40% off.", "The indices and the reflectance, at normal incidence, hold well below the gap and above the vibrations, and the polarisability is by Clausius and Mossotti's relation. A single permittivity is a mean over directions, and the single index and the reflectance follow from the mean electronic permittivity. The principal indices are listed lowest first, and the birefringence is their spread.", "Tensors have x along a and y in the plane of a and b, and a Born tensor is that of the atom at its site's listed position, with a row for each direction of the field. An element's sites are numbered in the structure's order.", "The listed frequencies are harmonic, at Γ and transverse, with each degenerate set given once. Stability away from Γ wasn't calculated.", "The remaining notes are on the crystal's structure and ground state.", "The gap in r²SCAN+rVV10 is typically 20 to 30% too narrow, by our tests."], "caution": "Some of these results are doubtful; see the notes after them.", "values": {"static_permittivity": 21.9, "electronic_permittivity": 8.34, "ionic_permittivity": 13.5, "refractive_index": 2.89, "principal_refractive_indices": [2.864, 2.89, 2.91], "birefringence": 0.046, "reflectance_below_the_gap": 0.236, "electronic_polarisability_Å3_per_formula_unit": 49.2, "static_permittivity_tensor": [[20.4, 0, 0], [0, 20.5, 0], [0, 0, 24.7]], "electronic_permittivity_tensor": [[8.21, 0, 0], [0, 8.47, 0], [0, 0, 8.35]], "born_charges_e": [{"site": "Ba1", "mean": 2.93, "tensor": [[2.76, 0, 0.38], [0, 3.41, 0], [-0.36, 0, 2.61]]}, {"site": "Ba2", "mean": 2.4, "tensor": [[2.41, -0.28, -0.06], [-0.06, 2.4, 0.02], [-0.12, 0.14, 2.4]]}, {"site": "Ba3", "mean": 2.31, "tensor": [[2.24, -0.11, 0.01], [-0.08, 2.32, -0.1], [0, -0.21, 2.38]]}, {"site": "P1", "mean": -2.52, "tensor": [[-2.58, 0, 0.18], [0, -2.48, 0], [0.03, 0, -2.49]]}, {"site": "P2", "mean": -2.58, "tensor": [[-2.47, 0, 0.01], [0, -2.69, 0], [0.06, 0, -2.59]]}, {"site": "P3", "mean": -3.63, "tensor": [[-3.5, 0.06, -0.38], [-0.04, -3.84, -0.06], [0.02, -0.05, -3.55]]}], "infrared_active_frequencies_cm-1": [32, 37, 40, 46, 62, 65, 68, 72, 74, 78, 80, 80, 82, 90, 91, 94, 98, 106, 112, 115, 120, 120, 156, 159, 159, 161, 169, 170, 174, 187, 190, 192, 208, 208, 224, 229, 253, 368, 368], "permittivity_that_each_adds": [1.24, 0.52, 0.0, 0.06, 0.6, 0.12, 0.01, 0.33, 0.0, 0.0, 0.0, 0.05, 0.02, 0.85, 0.61, 0.06, 0.06, 0.1, 0.04, 0.14, 0.8, 0.86, 0.59, 0.52, 2.87, 0.01, 0.07, 1.02, 0.01, 1.33, 0.0, 0.16, 0.21, 0.17, 0.01, 0.11, 0.0, 0.0, 0.0], "other_optical_frequencies_cm-1": [10, 38, 40, 40, 45, 47, 51, 52, 58, 59, 59, 64, 67, 68, 70, 72, 72, 73, 74, 80, 82, 84, 85, 87, 91, 92, 92, 94, 98, 98, 99, 103, 103, 116, 117, 119, 121, 122, 123, 156, 157, 160, 164, 164, 168, 169, 169, 174, 175, 175, 175, 178, 186, 188, 189, 199, 201, 203, 204, 207, 210, 219, 237, 239, 368, 368], "highest_polar_longitudinal_frequency_cm-1": 368}, "structure": {"cell": {"a": 8.346, "b": 16.501, "c": 8.432}, "sites": [["Ba", "4c", 0.2398, 0.25, 0.0075], ["Ba", "8d", 0.0618, 0.1012, 0.6721], ["Ba", "8d", 0.0991, 0.6041, 0.844], ["P", "4c", 0.1366, 0.25, 0.4154], ["P", "4c", 0.332, 0.25, 0.6071], ["P", "8d", 0.2416, 0.0521, 0.0139]], "relaxed_in": "r²SCAN+rVV10", "starting_structure": "a measured one from the Crystallography Open Database"}, "ground_state": {"method": "r²SCAN+rVV10", "program": "dft", "energy_above_hull_meV_per_atom": 0, "magnetic_order": "none"}, "notes_on_the_results": {"notes": ["The least direct gap is only 1.32 eV in r²SCAN+rVV10, whose gaps are usually too narrow, so the electronic permittivity and the figures that grow with it may be too large. In our tests r²SCAN's ε∞ was 7% above measurement in GaAs, but 29% in Cu₂O, whose band edge has d states.", "Of the 13.5 that the ions add to the mean permittivity, 2.87 comes from the vibration at 159 cm⁻¹ (kinetic energy 81% P and 19% Ba), 1.33 from that at 187 cm⁻¹ (87% P and 13% Ba) and 1.24 from that at 32 cm⁻¹ (92% Ba). The polar vibrations' mean frequency, weighted by what each adds and taken over inverse squares, is 74 cm⁻¹.", "The lowest optical vibration's kinetic energy is 86% Ba and 14% P, and the highest one's 100% P.", "The lowest frequency is too near zero to tell whether the crystal would distort, since for such a vibration a real one under 20 cm⁻¹ can't be told from an imaginary one.", "The structure's symmetry forbids piezoelectricity."]}, "run_times": {"this_property": ["r²SCAN+rVV10 finite-difference Γ-point phonons with their ground state (36 atoms, 24 k-points): 19 s on one H100 GPU.", "r²SCAN DFPT permittivity and Born charges with their ground state (36 atoms, 24 k-points, further k-points of its own for the field's response): 7 s on one H100 GPU.", "Together these used 26 s of an H100."]}}